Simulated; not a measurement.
{"formula": "Si", "space_group": "Fd-3m", "property": "the electronic and static permittivities, Born charges and optical vibrations at Γ", "method": {"name": "the dielectric response, starting from the crystal as relaxed in r²SCANh", "program": "our DFT code", "run_in": "r²SCANh", "by_quantity": ["birefringence: r²SCANh, of the electrons alone, at long wavelengths; in size", "refractive index: r²SCANh, of the electrons alone, at long wavelengths"], "in_general": "Perturbation theory gives the electronic permittivity and, except in most magnets, the Born charges. Where it can't take the ground state's functional, another stands in. Harmonic vibrations give the ions' part. Against measurements, r²SCAN's electronic permittivity was typically 5% off (HSE06's 2%), at worst 31% high or 66% low, and the top frequency 3%. Across 120 crystals, r²SCAN's static permittivity was typically 4% off below 20, and 21% above. Our DFT code gives the electrons' response and force constants. A repeat uses VASP. Our own scripts take slopes where runs give only forces or Berry phases, impose symmetry and sum rules, find the modes, and apply Gonze and Lee's formulas.", "caveats": ["Our DFT code calculated the response to a field and the vibrations at Γ by perturbation theory in r²SCANh, for the relaxed crystal. The field's k-mesh was a little too coarse. So the response is corrected by two thirds of the change that r²SCAN shows from that mesh to a converged one, since HSE06's electronic permittivity changed by about that share in our tests."]}, "notes": ["The Born charges are zero by symmetry."], "values": {"electronic_permittivity": 11.12, "static_permittivity": 11.1, "refractive_index": 3.334, "birefringence": 0, "lowest_optical_vibration_at_Γ_in_cm⁻¹": 526, "highest_vibration_at_Γ_without_the_longitudinal_shift_in_cm⁻¹": 526, "highest_vibration_at_Γ_with_the_longitudinal_shift_in_cm⁻¹": 526}, "structure": {"origin_choice": 2, "cell": {"a": 5.439}, "sites": [["Si", "8a", 0.125, 0.125, 0.125]], "relaxed_in": "r²SCANh", "starting_structure": "a measured one from the Crystallography Open Database"}, "notes_on_the_results": {"notes": ["Our DFT code calculated the response to a field and the vibrations at Γ by perturbation theory in r²SCANh, for the relaxed crystal. The field's k-mesh was a little too coarse. So the response is corrected by two thirds of the change that r²SCAN shows from that mesh to a converged one, since HSE06's electronic permittivity changed by about that share in our tests. Uncorrected, its mean is 10.81.", "Electronic permittivity ε∞, with the ions held: 11.12. Well below the gap and above the vibrations, the mean gives a refractive index of 3.334.", "No vibration is polar, so the static permittivity is the same.", "Optical vibrations at Γ in cm⁻¹: 526 (×3)."]}, "run_times": {"this_calculation": ["Our DFT code, r²SCANh DFPT Γ-point phonons with their ground state (2 atoms, 7×7×7 k-mesh): 9 s on 16 vCPUs (Intel Xeon).", "Our DFT code, r²SCANh single point (2 atoms, 5×5×5 k-mesh): 5 s on 16 vCPUs (Intel Xeon).", "Our DFT code, r²SCANh DFPT permittivity and Born charges with their ground state, 2 runs (2 atoms): 8 s (5×5×5 k-mesh) and 1.7 min (432 k-points) on 16 vCPUs (Intel Xeon).", "Our DFT code, r²SCAN DFPT permittivity and Born charges with their ground state, 2 runs (2 atoms): 3 s (432 k-points) and 6 s (7×7×7 k-mesh, 8×8×8 k-mesh for the field's response in a reduced basis) on 4 vCPUs (Intel Xeon).", "Together these used 33 vCPU-minutes."]}}